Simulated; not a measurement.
{"material": "amorphous Si₇₂Ca₁₇Y₁₁ oxynitride with 20% N", "nominal_atomic_percent": {"Ca": 6.5, "N": 12.35, "O": 49.39, "Si": 27.55, "Y": 4.21}, "how_its_cells_were_made": "The learned potential PET-MAD-S 1.6 cooled 6 melts of about 99 atoms (starting temperature 3800 to 4300 K) at 83 to 95 K/ps, with its pressure corrected to DFT's, to 45% of their starting temperature, and then to 300 K in a few ps. VASP, in r²SCAN+rVV10 without spin, then relaxed each glass's atoms and volume at 0 K. Springs kept the hot anions from pairing. So fast a quench leaves more disorder than a real glass has, and the composition may really crystallise or unmix.", "cell": "Number 5 of 6. One cell's values scatter about the glass's.", "atoms_in_the_cell": {"Ca": 6, "N": 13, "O": 50, "Si": 28, "Y": 5}, "structure": {"method": "A learned potential's quench, last relaxed in r²SCAN+rVV10 by our DFT code.", "cubic_cell_side_angstrom": 11.219, "positions_angstrom": {"Ca": [[7.35, 7.48, 10.5], [0.84, 9.11, 3.48], [4.81, 0.78, 8.15], [7.93, 1.05, 5.62], [9.61, 8.1, 5.71], [8.64, 10.66, 1.67]], "N": [[3.07, 5.53, 7.15], [9.16, 6.0, 7.43], [7.54, 8.05, 4.3], [3.72, 5.72, 4.37], [8.24, 7.09, 1.65], [7.78, 9.89, 6.34], [10.57, 7.09, 3.63], [1.21, 9.24, 8.92], [9.45, 4.44, 1.02], [3.97, 4.88, 10.46], [6.51, 4.9, 0.7], [7.73, 4.85, 3.26], [2.73, 0.32, 9.39]], "O": [[0.18, 1.8, 9.81], [5.23, 7.19, 0.03], [2.35, 7.5, 2.74], [10.33, 10.52, 10.27], [10.27, 5.48, 9.91], [7.72, 2.43, 0.8], [2.88, 9.33, 11.01], [5.37, 8.63, 6.77], [6.43, 9.32, 2.13], [3.6, 8.12, 8.66], [8.84, 3.07, 8.55], [6.43, 5.66, 6.66], [1.08, 4.77, 0.32], [1.75, 4.52, 9.19], [10.76, 6.8, 0.89], [6.73, 1.75, 7.48], [10.36, 4.5, 4.47], [5.69, 0.27, 10.71], [10.02, 7.98, 9.29], [7.69, 9.7, 10.94], [7.97, 0.8, 9.6], [10.08, 1.22, 6.34], [5.85, 10.4, 4.52], [6.31, 10.13, 8.68], [6.47, 2.99, 9.75], [10.21, 10.05, 7.69], [5.14, 2.58, 0.71], [10.04, 1.39, 0.8], [1.15, 6.14, 5.35], [2.08, 6.91, 10.47], [3.28, 10.19, 7.17], [3.91, 9.92, 2.78], [9.29, 2.59, 2.94], [3.74, 5.7, 1.63], [0.78, 3.86, 7.06], [8.27, 10.74, 3.86], [8.3, 3.25, 5.32], [5.7, 6.99, 2.7], [3.5, 0.54, 0.79], [6.84, 5.63, 9.16], [1.35, 5.11, 3.03], [0.53, 6.45, 7.96], [2.98, 7.91, 5.93], [7.4, 7.83, 8.11], [1.08, 0.05, 0.43], [5.76, 0.55, 2.18], [10.18, 9.13, 2.02], [1.09, 0.31, 7.27], [11.11, 10.02, 5.31], [3.82, 2.69, 8.04]], "Si": [[2.04, 10.58, 8.19], [7.05, 7.86, 2.7], [0.22, 5.72, 4.05], [2.41, 8.3, 9.75], [8.89, 3.85, 3.95], [2.79, 5.93, 2.97], [6.49, 3.28, 0.14], [5.03, 0.99, 0.8], [2.53, 11.01, 10.97], [6.78, 9.16, 7.42], [7.95, 5.33, 1.67], [11.01, 0.69, 10.86], [10.85, 11.05, 6.52], [7.39, 9.7, 4.73], [2.8, 6.27, 5.67], [10.26, 6.46, 8.63], [10.71, 9.45, 9.11], [7.57, 2.17, 8.78], [9.24, 2.74, 1.32], [1.53, 5.18, 7.68], [5.41, 10.39, 2.98], [3.81, 8.63, 7.11], [2.32, 5.25, 10.54], [7.49, 6.17, 7.79], [9.95, 7.54, 2.11], [10.75, 5.33, 0.25], [7.02, 10.78, 10.02], [4.92, 5.64, 0.41]], "Y": [[4.01, 8.18, 1.56], [4.86, 4.54, 8.33], [1.75, 2.34, 8.46], [9.84, 3.61, 6.81], [6.03, 5.84, 4.54]]}}, "density": {"method": "The volume that VASP's r²SCAN+rVV10 gave after the learned potential's quench.", "known_error": "It was 4% from the measured density (root mean square) in 45 oxide glasses and dense films.", "g_per_cm3": 2.89}, "thermal_conductivity": {"method": "Calculated by the harmonic theory of Allen and Feldman, in r²SCAN+rVV10 without spin, by our plane-wave PAW DFT code. That relaxed the cell's atoms again at its volume, to 0.003 eV/Å, and found its force constants by perturbation theory, at 500 eV and Γ. They were interpolated to 4×4×4 wavevectors, with the long-ranged forces of the Born charges. A mode's diffusivity sums its couplings to the others by the heat flux, and we gave that sum's delta function a Gaussian's standard deviation of 1.4 meV, which is four spacings of the lower half of the modes. The modes have Bose–Einstein statistics, and the structure is frozen at every temperature. Anharmonicity, the long free paths of sound waves, any electrons' heat and a film's interfaces are left out.", "known_error": "It usually reads low, and it failed its check on films. For about 55 bulk oxide glasses at room temperature, it gave a median 0.8 of the measured value, and 0.65 to 1.1 for eight in ten. About a quarter of those were measured as diffusivities, which we multiplied by our own heat capacities. For 19 oxide and nitride films the median was 0.8 too, but that range was 0.5 to 1.6, and it predicted the changes between one laboratory's films no better than assuming none. In–Zn and In–Ga–Zn oxides read 0.45 to 0.75, and no oxide of Hf or Zr could be checked. Other temperatures are nearly unchecked, and the cold values can be much lower still, as Si₃N₄'s was at 100 K.", "at_300_k_w_per_m_k": 0.731, "along_x_y_and_z_at_300_k_w_per_m_k": [0.784, 0.696, 0.714], "by_temperature_w_per_m_k": {"100 K": 0.357, "150 K": 0.501, "200 K": 0.602, "250 K": 0.676, "300 K": 0.731, "400 K": 0.808, "500 K": 0.856, "600 K": 0.887}}, "dielectric_response": {"method": "Perturbation theory in r²SCAN+rVV10 by our DFT code, on a shifted 2×2×2 mesh, with the ions' part from the harmonic modes at Γ. One soft mode can dominate that part in a cell.", "known_error": "These weren't themselves checked against measurements. In 356 oxide cells both constants were a median 2% above those of a method in VASP, whose static constant erred by about 25% against measured oxides. That one was 1.6 to 1.8 times too high for five of nine films with much La or Zr, and only 0.4 to 0.6 of the four highest measured constants, those of Nb₂O₅, SrTa₂O₆, LaLuO₃ and a bismuth borate.", "electronic_dielectric_constant": 2.79, "static_dielectric_constant": 7.1, "mean_born_charges_e": {"Ca": 2.37, "N": -2.14, "O": -1.82, "Si": 3.11, "Y": 3.51}}, "run_times": ["r²SCAN+rVV10 relaxation, perturbation theory with a field and Allen–Feldman sums in our DFT code (102 atoms): 487 s on 16 vCPUs (AMD EPYC)."]}